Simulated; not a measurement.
{"formula": "CaAl2O4", "space_group": "P6_3", "property": "piezoelectric response", "method": {"name": "r²SCAN, from the Berry phases and stresses of strained cells, the Born charges and the vibrations at Γ, at 0 K", "program": "dft", "known_error": "In our tests of r²SCAN on three crystals like wurtzite, d₃₃ was 2 to 20% from the measured one, and a soft crystal's coefficients, or those whose electrons' and atoms' parts largely cancel, can be much further off."}, "notes": ["The coefficients are the independent ones of one domain, in Voigt's notation, with x along a and y in the plane of a and b. e is for a held strain, and d for a free crystal.", "The remaining notes are on the crystal's structure and ground state.", "A real form can lie above another if it is made at high pressure or temperature. DFT can also misrank two forms, as r²SCAN puts rutile above anatase, and hcp Co above bcc.", "The gap in r²SCAN is typically 20 to 30% too narrow, by our tests."], "caution": "Some of these results are doubtful; see the notes after them.", "values": {"largest_longitudinal_e_C_per_m2": 0.61, "largest_longitudinal_d_pC_per_N": 5.6, "largest_shear_d_pC_per_N": 11.3, "size_of_hydrostatic_d_pC_per_N": 4.7, "largest_longitudinal_g_mV_m_per_N": 69.0, "largest_thickness_coupling_k2_percent": 3.6, "largest_shear_thickness_coupling_k2_percent": 6.2, "largest_clamped_film_e31f_C_per_m2": 0.29, "largest_harvesting_figure_GPa": 1.0, "e_C_per_m2": {"e14": 0.0, "e15": -0.48, "e31": -0.22, "e33": -0.51}, "d_pC_per_N": {"d14": 0.0, "d15": -11.3, "d31": -0.2, "d33": -4.3}, "elastic_constants_GPa": {"C11": 176, "C12": 83.8, "C13": 40.2, "C33": 116, "C44": 43.0}}, "structure": {"cell": {"a": 8.745, "c": 8.094}, "sites": [["Ca", "2a", 0, 0, 0], ["Ca", "2b", "1/3", "2/3", 0.0031], ["Ca", "2b", "1/3", "2/3", 0.5708], ["Al", "6c", 0.0207, 0.3392, 0.705], ["Al", "6c", 0.0278, 0.3419, 0.3118], ["O", "6c", 0.0984, 0.553, 0.787], ["O", "6c", 0.111, 0.2244, 0.8033], ["O", "6c", 0.1216, 0.3837, 0.5092], ["O", "6c", 0.2081, 0.7909, 0.1768]], "relaxed_in": "r²SCAN", "starting_structure": "a calculated one from the Materials Project"}, "ground_state": {"method": "r²SCAN", "program": "dft", "energy_above_hull_meV_per_atom": 20, "magnetic_order": "none"}, "notes_on_the_results": {"notes": ["The longitudinal e is largest in size along any direction 40° from c, at −0.61 C/m². Of that, 0.00 comes from the electrons with the atoms held, and −0.61 from the atoms' shifts, to which the vibration at 168 cm⁻¹ (65% Ca and 27% O, by kinetic energy) gives −0.41.", "A plate's most nearly longitudinal thickness vibration has a coupling k² of up to 3.6%, with the plate's normal along any direction 29° from c. Along it, the static permittivity with the cell held is 8.5, and the stiffness against stretching is 123 GPa. A shear thickness vibration's k² is up to 6.2%, with the normal along any direction normal to c. Its motion is along (x, y, z) = (0.00, 0.00, 1.00) if the normal lies along x, with an e of 0.48 C/m² in size and a stiffness at zero field of 43.0 GPa. The static permittivity along that normal is 9.3.", "In a film that its substrate holds in the plane, the transverse coefficient e₃₁,f, which is the charge on its faces for a stretch in the plane, is up to 0.29 C/m² in size, with the film's normal along any direction 53° from c. With that normal, e₃₁,f is +0.29 C/m² for a stretch along (x, y, z) = (−0.60, −0.01, 0.80) if the normal lies between x and z, against +0.07 for one across that. Of the +0.29, −0.01 comes from the electrons with the atoms held, and +0.30 from the atoms' shifts, to which the vibration at 105 cm⁻¹ (54% O, 28% Ca and 18% Al, by kinetic energy) gives +0.37. The harvesting figure e₃₁,f²/ε is up to 1.0 GPa, with the normal along any direction 52° from c, where the film's relative permittivity is 9.3.", "In size, the largest longitudinal d is 5.6 pC/N, along any direction 43° from c. The largest voltage coefficient g of a plate with electrodes on its faces, which is d over the free crystal's permittivity, both along its normal, is 69.0 mV m/N, along any direction 39° from c. The largest shear coefficient of any cut is 11.3 pC/N in size, with the field along any direction normal to c, and the shear in a plane that contains the field. The hydrostatic coefficient, which is the polarisation that an equal pressure on all sides gives, is 4.7 pC/N in size. For a field along the polar axis, in whichever sense gives the larger result, the least of the three principal strain coefficients is 0.2 pC/N. That is no further from zero than its error of 0.8 pC/N, so its sign isn't settled.", "The remaining notes are on the crystal's structure and ground state.", "The crystal lies 20 meV per atom above another structure of this formula, one from the Materials Project in space group P2_1/m."]}, "run_times": {"this_property": ["r²SCAN DFPT Γ-point phonons, permittivity and Born charges with their ground state (42 atoms, 3×3×3 k-mesh, further k-points of its own for the field's response): 2.8 min on 16 vCPUs (AMD EPYC).", "r²SCAN single point with Berry-phase polarisation, 3 runs (42 atoms, 3×3×3 k-mesh): 98 s to 1.7 min each on 4 vCPUs (AMD EPYC), summing to 5.0 min.", "r²SCAN single point with Berry-phase polarisation, 2 runs (42 atoms, 3×3×3 k-mesh): 54 to 69 s each on 16 vCPUs (AMD EPYC).", "Together these used 97 vCPU-minutes."]}}